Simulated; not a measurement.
{"formula": "Li5PSe4F2", "space_group": "Amm2", "property": "effective masses", "method": {"name": "r²SCAN without spin–orbit coupling or phonons, as the bare bands' conductivity masses, averaged over each edge's carriers at 300 K", "program": "The DFT code and BoltzTraP2 26.3.1", "known_error": "In our tests against HSE06 with spin–orbit coupling, r²SCAN's mean masses were 8% off for the electrons of 12 semiconductors and 13% off for the holes of nine, which were mostly too light."}, "notes": ["A carrier's mass is the harmonic mean over directions.", "The distance to the next band is the least at one k-point, among the states within 0.1 eV of the edge.", "Coordinates of k are in the reciprocal axes of the conventional cell.", "The remaining notes are on the crystal's structure and ground state.", "The gap in r²SCAN is typically 20 to 30% too narrow, by our tests."], "structure": {"cell": {"a": 7.052, "b": 10.466, "c": 5.991}, "sites": [["Li", "2a", 0, 0, 0], ["Li", "8f", 0.2218, 0.1825, 0.3161], ["P", "2b", 0.5, 0, 0.8106], ["Se", "4c", 0.2313, 0, 0.6235], ["Se", "4e", 0.5, 0.1709, 0.0272], ["F", "4d", 0, 0.1483, 0.1713]], "relaxed_in": "r²SCAN", "starting_structure": "a calculated one, made by putting other elements into a structure from the Materials Project or the Crystallography Open Database and relaxing it with the learned potential PET-OMat"}, "values": {"electron_mass_mₑ": 0.59, "electron_masses_by_direction_mₑ": {"along a": 0.32, "along b": 0.64, "along c": 2.5}, "electron_density_of_states_mass_mₑ": 0.81, "effective_density_of_conduction_states_at_300_K_per_cm3": 1.8e+19, "conduction_bottom_at": "zone-boundary point k = (0, 1, 0)", "distance_to_the_next_conduction_band_eV": 1.29, "hole_mass_mₑ": 1.2, "hole_masses_by_direction_mₑ": {"along b": 0.57, "along a": 2.2, "along c": 2.5}, "hole_density_of_states_mass_mₑ": 1.5, "effective_density_of_valence_states_at_300_K_per_cm3": 4.7e+19, "valence_top_at": "zone-boundary point k = (0.5, 1, 0)", "distance_to_the_next_valence_band_eV": 0.57}, "ground_state": {"method": "r²SCAN", "program": "dft", "energy_above_hull_meV_per_atom": 70, "magnetic_order": "none"}, "run_times": {"this_property": ["r²SCAN single point with band energies (12 atoms, 48 k-points, bands at 51 k-points): 30 s on 4 vCPUs (Intel Xeon).", "r²SCAN single point with band energies, 5 runs (12 atoms, 48 k-points): from 12 s (bands at 125 k-points) to 24 s (bands at 320 k-points) on 16 vCPUs (Intel Xeon), summing to 94 s.", "BoltzTraP2, band interpolation and Boltzmann transport (12 atoms, 3 bands, 591 irreducible k-points): 25 s on 4 vCPUs (AMD EPYC).", "Together these used 29 vCPU-minutes."]}}